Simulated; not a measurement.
{"formula": "Fe2VGa", "space_group": "P4/mmm", "property": "magnetic ground state among collinear orders", "method": {"name": "r²SCAN", "program": "dft", "known_error": "On metals of V to Ni other than oxides and halides in our tests, it told rightly whether a magnet has a net moment or is an antiferromagnet in 82 of 96, made strong magnets' net moments 14% too large on average, and gave moments to 13 of 22 that have no magnetic order. Its competing phases and elements may have used any of our builds. Put on one zero, their energies agreed within 0.13 meV per atom in nine of ten, but about one magnetic run in fifty ended in another state."}, "notes": ["The moments are spins alone, and a site's is that within a sphere whose radius is about 0.4 of its atom's shortest bond.", "r²SCAN puts the magnetic metals Cr, Fe and Co too low in energy beside many of their compounds, so one that has been made can seem unstable, most of all where that element is among its competing phases.", "Plain r²SCAN's moments in the antiferromagnetic metals that we tested were about right where the measured ones are large, but 1 to 2 μB too high where those are about 2 μB or less. Plain r²SCAN also gives moments, small or large, to many metals that have no magnetic order."], "caution": "Some of these results are doubtful; see the notes after them.", "structure": {"cell": {"a": 4.046, "c": 2.99}, "sites": [["Fe", "2e", 0, 0.5, 0.5], ["V", "1a", 0, 0, 0], ["Ga", "1c", 0.5, 0.5, 0]], "relaxed_in": "r²SCAN", "starting_structure": "a calculated one from the Open Quantum Materials Database"}, "values": {"magnetic_order": "antiferromagnetic", "kind_of_order_is_decided_in_this_method": true, "net_moment_μB_per_formula_unit": 0.0, "site_moments_μB": {"Fe": [2.23, -2.23]}, "list_of_orders": [{"order": "the ground state's order (spins opposed in none of the Fe–Fe pairs at 2.86 Å and all at 2.99 Å)", "energy_meV_per_magnetic_atom": -134}, {"order": "spins opposed in all of the Fe–Fe pairs at 2.86 Å and none at 2.99 Å", "energy_meV_per_magnetic_atom": -44}, {"order": "spins opposed in half of the Fe–Fe pairs at 2.86 Å and all at 2.99 Å", "energy_meV_per_magnetic_atom": -1.8}, {"order": "Fe opposed to V (spins opposed in all of the Fe–V pairs at 2.52 Å, none of the Fe–Fe pairs at 2.86 Å and none at 2.99 Å) (1.3 μB on V)", "energy_meV_per_magnetic_atom": 0}]}, "ground_state": {"method": "r²SCAN", "program": "dft", "energy_above_hull_meV_per_atom": 78}, "notes_on_the_results": {"notes": ["By their coarse meshes of k-points, the list's energies can be several meV off.", "Another structure of this formula, one from the Materials Project in space group Fm-3m, lies 60 meV per atom below the crystal.", "Spins are parallel out to 2.86 Å, and opposed in all of the Fe–Fe pairs at 2.99 Å and in none at 4.05 Å. The spins form alternating (001) layers, 3.0 Å apart.", "This is the lowest state found from 22 collinear starts. The list's distances and energies, per Fe, are from rougher runs with fewer k-points, on one structure close to the final one. With the two compared states relaxed and with the full k-points, this state lies 43 meV per Fe below the state that parallel spins led to. Some spins of a parallel start turned over by themselves, so there is no relaxed parallel state to compare with. The list leaves out further states, from +83 up."]}}